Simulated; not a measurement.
{"formula": "MgCu6Al8", "space_group": "R-3", "property": "optical response and colour of a metal", "method": {"name": "r²SCAN", "program": "dft", "known_error": "In our tests on 21 metals, its reflectance near 633 nm missed the measured one by 4 percentage points in the median, but by 19 to 28 in copper, TiN and AuAl₂, and in an earlier test by 38 in VN."}, "notes": ["The spectrum is that of independent particles, without local fields or spin–orbit coupling. The free electrons' damping isn't calculated, but taken as 0.1 eV. The transitions between bands are smeared by 0.1 eV, and their lifetimes, which would smooth peaks and dips, are left out.", "A reflectance is a flat surface's at normal incidence, and the colour is that of its mirror reflection in daylight. They and ε are means over polarisations. The film is free-standing and has that mean ε, and the sunlight is AM1.5G. The sphere is far smaller than the wavelength, and a value for a range is a mean over photon energy.", "r²SCAN puts the filled d bands of Cu too high, so any transitions from them begin too low, in a true metal by some tenths of an eV.", "The lowest plasmon is taken as the first energy at which ε₁ rises through zero with an ε₂ under 2, or under 5 if that zero is sharp. The strongest peak of energy loss can lie far higher. Over 8 eV ε₁ often grazes zero, so the plasmon can be many eV wide, and another zero could have counted. Its energy hasn't been tested against measurement."], "values": {"unscreened_plasma_energy_of_free_electrons_eV": 5.24, "polarisation_of_plasmon_and_onset": "none, as they are those of the mean ε", "lowest_plasmon_eV": 15.86, "interband_onset_eV": null, "reflectance_percent": {"450 nm": 60, "550 nm": 58, "633 nm": 56, "650 nm": 55}, "permittivity_at_633_nm": {"ε1": 8.7, "ε2": 27}, "interband_ε2": {"0.5 eV": 43, "0.75 eV": 20, "1 eV": 21, "1.25 eV": 23, "1.5 eV": 22, "2 eV": 28, "3 eV": 29, "5 eV": 4.6}, "colour_CIELAB": {"L*": 81, "a*": -1, "b*": -3, "C*": 3}, "sunlight_absorbed_by_an_opaque_piece_percent": 39, "daylight_through_a_10_nm_film_percent": 14, "width_of_hyperbolic_range_eV": 0.0, "absorption_of_a_small_sphere_in_water_um2_per_um3": {"400 to 700 nm": 8.6, "700 to 1350 nm": 5.8}, "mean_interband_ε2_from_800_to_2500_nm": 23}, "structure": {"cell": {"a": 7.213, "c": 14.791}, "sites": [["Mg", "3a", 0, 0, 0], ["Cu", "18f", 0.0001, 0.3406, 0.9489], ["Al", "6c", 0, 0, 0.3343], ["Al", "18f", 0.0007, 0.6651, 0.8819]], "relaxed_in": "r²SCAN", "starting_structure": "a calculated one from the Alexandria database"}, "ground_state": {"method": "r²SCAN", "program": "dft", "energy_above_hull_meV_per_atom": 35, "magnetic_order": "none"}, "notes_on_the_results": {"notes": ["The free electrons' plasma energy is 5.24 eV (5.3 across c and 5.2 along c). The mean ε₁ first rises through zero at 1.21 eV, but with an ε₂ of 24 that is too damped to count as a plasmon. The lowest zero that is sharp, or has little loss, is the plasmon at 15.86 eV.", "Up to 8 eV, the mean ε₂ of the transitions between bands has a local peak of 31 at 2.9 eV. It is already over 1 at 0.3 eV, the lowest energy that is looked at, so no onset is given. A clear window, in which it stays under 1 just above the plasmon, is looked for only where the plasmon lies under 5 eV.", "At 633 nm, by axis, ε is 13 + 27i across c and −0.91 + 28i along c. Depending on the polarisation, it reflects 54% across c and 60% along c, a contrast of 6 points.", "The absorption of a small sphere of it in water has no strong, clear peak between 0.5 and 5 eV, but rises to 94 μm² per μm³ by 5 eV. The sphere's plasmon needs ε₁ near −3.5 and a small ε₂.", "From 1.48 eV to 2.52 eV, ε₁ is negative for one polarisation and positive for another, and that is the widest of several such stretches. But to count as hyperbolic it has to be larger in size than ε₂ in both, and no such range is 0.05 eV wide. Within that stretch it comes nearest at 2.39 eV, where ε is 2.3 + 31i across c and −1.8 + 25i along c."]}, "run_times": {"this_property": ["r²SCAN single point with independent-particle optics (15 atoms, 7×7×7 k-mesh, 143 bands, k·p interpolation between the k-points): 71 s on 16 vCPUs (Intel Xeon)."]}}